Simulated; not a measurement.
{"material": "P-3m1 Mg(OH)₂(0001) on Pm-3m RuAl(110)", "what": "A dielectric film's permittivity, and the inverse capacitance of its ideal interface, calculated in r²SCAN+rVV10", "check_against_measurements": "The interface capacitance from this method failed its check against measurements, so it is only an ideal, abrupt interface's and shouldn't be taken for a real device's. On six measured capacitors it did worse than guessing, being about 60 m²/F too low for two of amorphous Al₂O₃, for which sapphire stood in, and from 7 too low to 9 too high for the others. The permittivities were far better than guessing, but also missed the bars that were set beforehand: the static one through a few crystals with soft modes, and the electronic one narrowly.", "cell": {"method": "Both lattices are from r²SCAN+rVV10 in VASP, and the electrode is strained to fit the film. This is the pair's smallest fit, whose faces needn't be those that would grow. The learned potential PET-MAD, with D3's dispersion, relaxed 32 placings and chose the endings and how the two lie. r²SCAN+rVV10 in our DFT code then relaxed the stack to 0.01 eV/Å, within any symmetry that it nearly had, and with the electrode's last 3 Å held where that potential left it. The DFT runs have no spin. It wasn't searched for unstable modes, and nothing tests whether the two would react.", "film": {"bulk_lattice_lengths_A": [3.12, 3.12, 4.574], "atoms": 150, "thickness_between_outer_atoms_A": 22.5, "plane_at_the_interface_before_relaxing": "6 H"}, "electrode": {"bulk_lattice_lengths_A": [2.979, 2.979, 2.979], "atoms": 40, "thickness_between_outer_atoms_A": 8.4, "plane_at_the_interface_before_relaxing": "4 Ru and 4 Al", "strain_in_the_plane": "+4.7% and −3.8%"}, "shortest_distance_across": "2.44 Å, from the electrode's Ru to the film's H"}, "definitions": "The permittivity is along the film's normal. For a film of thickness t, 1/C per area is t/(ε ε₀) plus this one interface's inverse capacitance, and a capacitor's other interface adds its own. t counts from where the film would begin if all its atoms had the density of its middle, and each Å by which that plane is moved into the film adds 11.29/ε m²/F. A negative value only means that the film acts thinner than t. The added oxide thickness is the same quantity in Å of SiO₂. The electrode's imperfect screening is included. A small part of that, the Fermi level's rise within its bands, was worked out from its levels outside the program. Here t counts from 1.80 Å above the electrode's highest atom. Our DFT code's own output counts t from the input's dielectric_boundary, midway between the two sides, and lacks that small part, so it prints another value.", "with_relaxed_ions": {"method": "r²SCAN+rVV10, on 8×2 k-points with 0.15 eV of Gaussian smearing. A charged sheet over the film draws in 3×10¹² electrons per cm², and the values come from a straight line through the potential's change in the film. The ions relax in its field, at 0 K, with the film free along its normal and in shear but clamped in its plane. Constant forces cancel those that the first relaxation left.", "program": "Our DFT code (PAW, 500 eV)", "known_error": "The permittivity was a median of 4% from measurements at room temperature, on 39 crystals, but four of the five measured above 30 came out 18 to 110% too high. The inverse capacitance failed its check, and in trials on about 40 stacks a thicker film, a tighter relaxation or an electrode's finer k-mesh moved it by up to 0.8 m²/F, but for one that then fell into another structure.", "warnings": ["Some of these results are doubtful; see the notes after them."], "errors_from_the_lines_bend_and_any_leak_alone": {"permittivity": 0.002, "inverse_capacitance_m2_per_F": 0.02}, "static_permittivity": 4.05, "inverse_interface_capacitance_m2_per_F": -9.1, "added_oxide_thickness_A": -3.1, "notes_on_the_results": {"warnings": ["Relaxing the ions changes the inverse capacitance by 10 m²/F. So large a step can come from a soft shift of the whole film, which depends on this cell's own bonding."]}}, "with_frozen_ions": {"method": "r²SCAN+rVV10, on 8×2 k-points with 0.15 eV of Gaussian smearing. A charged sheet over the film draws in 3×10¹² electrons per cm², and the values come from a straight line through the potential's change in the film. The ions are frozen.", "program": "Our DFT code (PAW, 500 eV)", "known_error": "The permittivity was 5% too high on average, against 36 measured crystals. This inverse capacitance wasn't compared with measurements. A k-mesh twice as fine moved it by up to 0.3 m²/F on ten electrodes. VASP repeated it within 0.5 on five of the six stacks that had a value in both codes.", "errors_from_the_lines_bend_and_any_leak_alone": {"permittivity": 0.0007, "inverse_capacitance_m2_per_F": 0.02}, "electronic_permittivity": 2.55, "inverse_interface_capacitance_m2_per_F": 0.6, "added_oxide_thickness_A": 0.2}, "bulk_crystal": {"method": "The dielectric response of the film's bulk crystal in r²SCAN+rVV10, along the film's normal, at 0 K and in a fixed cell", "program": "our DFT code", "known_error": "Against measurements, the electronic value was 5% too high on average (41 crystals). The static one was a median of 5% off (43), but up to 60% too high where a mode is soft, and over three times too high in rutile.", "pressure_at_this_lattice_GPa": 1.1, "static_permittivity": 4.1, "electronic_permittivity": 2.56}, "structure": {"about": "As relaxed above. The first 150 atoms are the film's.", "cell_in_the_plane_A": [[3.12, 0.0], [0.0, 16.211]], "symbols": "H O Mg O H H O Mg O H H O Mg O H H O Mg O H H O Mg O H H O Mg O H H O Mg O H H O Mg O H H O Mg O H H O Mg O H H O Mg O H H O Mg O H H O Mg O H H O Mg O H H O Mg O H H O Mg O H H O Mg O H H O Mg O H H O Mg O H H O Mg O H H O Mg O H H O Mg O H H O Mg O H H O Mg O H H O Mg O H H O Mg O H H O Mg O H H O Mg O H H O Mg O H H O Mg O H Ru Al Ru Al Ru Al Ru Al Ru Al Ru Al Ru Al Ru Al Ru Al Ru Al Ru Al Ru Al Ru Al Ru Al Ru Al Ru Al Ru Al Ru Al Ru Al Ru Al", "positions_A": "1.56 1.16 38.97; 1.56 1.16 38.01; 0.00 16.47 36.98; 0.00 2.06 35.94; 0.00 2.06 34.98; 1.56 1.16 34.36; 1.56 1.16 33.40; 0.00 0.26 32.36; 3.12 2.06 31.32; 3.12 2.06 30.35; 1.56 1.16 29.74; 1.56 1.16 28.78; 0.00 0.26 27.74; 3.12 2.06 26.70; 3.12 2.06 25.73; 1.56 1.16 25.12; 1.56 1.16 24.16; 0.00 0.26 23.12; 3.12 2.05 22.07; 0.02 2.05 21.11; 1.59 1.14 20.45; 1.57 1.15 19.49; 3.11 0.25 18.45; -0.01 2.07 17.42; 0.33 2.09 16.51; 0.00 3.86 38.97; 0.00 3.86 38.01; 1.56 2.96 36.98; 1.56 4.76 35.94; 1.56 4.76 34.98; 3.12 3.86 34.36; 3.12 3.86 33.40; 1.56 2.96 32.36; 1.56 4.76 31.32; 1.56 4.76 30.35; 3.12 3.86 29.74; 3.12 3.86 28.78; 1.56 2.96 27.74; 1.56 4.76 26.70; 1.56 4.76 25.73; 3.12 3.85 25.12; 3.12 3.86 24.16; 1.56 2.96 23.11; 1.56 4.76 22.08; 1.57 4.77 21.12; 0.02 3.83 20.52; 0.02 3.84 19.56; 1.58 2.97 18.49; 1.58 4.77 17.52; 1.72 4.79 16.57; 1.56 6.56 38.97; 1.56 6.56 38.01; 0.00 5.66 36.98; 0.00 7.46 35.94; 0.00 7.46 34.98; 1.56 6.56 34.36; 1.56 6.56 33.40; 0.00 5.66 32.36; 0.00 7.46 31.32; 0.00 7.46 30.35; 1.56 6.56 29.74; 1.56 6.56 28.78; 0.00 5.66 27.74; 0.00 7.46 26.70; 0.00 7.46 25.73; 1.56 6.56 25.12; 1.56 6.56 24.16; 0.00 5.66 23.12; 0.00 7.46 22.08; 0.02 7.46 21.12; 1.58 6.60 20.52; 1.58 6.58 19.56; 0.02 5.66 18.54; 0.00 7.43 17.46; 0.21 7.33 16.52; 0.00 9.26 38.97; 0.00 9.26 38.01; 1.56 8.36 36.98; 1.56 10.16 35.94; 1.56 10.16 34.98; 0.00 9.26 34.36; 0.00 9.26 33.40; 1.56 8.36 32.36; 1.56 10.16 31.32; 1.55 10.16 30.35; -0.01 9.26 29.74; 0.00 9.26 28.78; 1.56 8.36 27.74; 1.55 10.16 26.70; 1.55 10.16 25.73; -0.01 9.27 25.12; -0.01 9.26 24.16; 1.56 8.36 23.12; 1.55 10.16 22.07; 1.54 10.15 21.11; 3.08 9.25 20.45; 3.10 9.26 19.49; 1.56 8.36 18.45; 1.56 10.17 17.42; 1.22 10.20 16.51; 1.56 11.97 38.97; 1.56 11.97 38.01; 0.00 11.07 36.98; 0.00 12.87 35.94; 0.00 12.87 34.98; 1.56 11.97 34.36; 1.56 11.97 33.40; 0.00 11.06 32.36; 0.00 12.87 31.32; -0.01 12.87 30.35; 1.55 11.97 29.74; 1.55 11.97 28.78; -0.01 11.06 27.74; -0.01 12.87 26.70; -0.01 12.87 25.73; 1.55 11.96 25.12; 1.55 11.96 24.16; -0.01 11.06 23.11; -0.01 12.87 22.08; 3.10 12.88 21.12; 1.53 11.93 20.52; 1.53 11.95 19.56; 3.09 11.07 18.49; 3.09 12.87 17.52; 2.95 12.90 16.57; 0.00 14.67 38.97; 0.00 14.67 38.01; 1.56 13.77 36.98; 1.56 15.57 35.94; 1.56 15.57 34.98; 0.00 14.67 34.36; 0.00 14.67 33.40; 1.56 13.77 32.36; 1.56 15.57 31.32; 1.55 15.57 30.35; -0.01 14.67 29.74; -0.01 14.67 28.78; 1.55 13.77 27.74; 1.55 15.57 26.70; 1.55 15.57 25.73; -0.01 14.67 25.12; -0.01 14.67 24.16; 1.55 13.77 23.12; 1.55 15.57 22.08; 1.54 15.56 21.12; 3.09 14.71 20.52; 3.09 14.68 19.56; 1.53 13.76 18.54; 1.55 15.53 17.46; 1.34 15.43 16.52; 2.34 10.61 6.00; 0.78 8.59 6.06; 2.34 8.58 8.11; 0.78 10.61 8.06; 2.34 10.61 10.17; 0.77 8.59 10.16; 2.33 8.59 12.22; 0.78 10.61 12.30; 2.34 10.62 14.39; 0.77 8.59 14.26; 2.34 6.56 6.00; 0.78 4.54 6.06; 2.34 4.53 8.11; 0.78 6.56 8.06; 2.33 6.56 10.17; 0.77 4.53 10.16; 2.33 4.53 12.22; 0.77 6.56 12.28; 2.32 6.56 14.36; 0.75 4.53 14.26; 2.34 2.51 6.00; 0.78 0.48 6.06; 2.34 0.48 8.11; 0.78 2.51 8.06; 2.33 2.51 10.17; 0.78 0.48 10.16; 2.34 0.48 12.22; 0.77 2.51 12.30; 2.33 2.51 14.39; 0.78 0.48 14.26; 2.34 14.67 6.00; 0.78 12.64 6.06; 2.34 12.64 8.11; 0.78 14.66 8.06; 2.34 14.67 10.17; 0.78 12.64 10.16; 2.34 12.64 12.22; 0.78 14.67 12.28; 2.35 14.66 14.36; 0.80 12.64 14.26"}, "run_times": ["structure search with the learned potential PET-MAD and D3 (190 atoms): 579 s on 16 vCPUs (AMD EPYC).", "r²SCAN+rVV10 relaxation of the stack in our DFT code (190 atoms): 539 s on 16 vCPUs (AMD EPYC).", "r²SCAN+rVV10 gating of the stack with frozen ions in our DFT code (190 atoms): 757 s on 16 vCPUs (AMD EPYC).", "r²SCAN+rVV10 gating of the stack with relaxed ions in our DFT code (190 atoms): 4,113 s on 32 vCPUs (AMD EPYC).", "r²SCAN+rVV10 dielectric response of the bulk crystal in our DFT code (5 atoms): 28 s on 16 vCPUs (AMD EPYC)."]}